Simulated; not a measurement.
{"formula": "ScCo2Sn", "space_group": "Fm-3m", "property": "shifts of the vibrations at Γ with pressure", "method": {"name": "harmonic modes at Γ, from force constants by displacements in r²SCAN, in cells with 2% less and more volume, with the shape and atoms relaxed, in the same magnetic order", "program": "The DFT code, with our own scripts for the modes and their slopes", "known_error": "In our only test on a metal, Sb, the slope was nearly twice the measured one, while in 14 insulators without moments, half of 62 measured slopes, all under 10 cm⁻¹ per GPa, were met within 0.4."}, "notes": ["A Grüneisen parameter is −d ln ν/d ln V, and a slope is that times the frequency over the bulk modulus, both at zero pressure and 0 K.", "In our tests on 20 non-magnetic metals in r²SCAN, 1.5 times the k-points along each axis changed the highest line's Grüneisen parameter by 3% or less in 18, and by 10 and 14% in the other two.", "The magnetic order lowers the symmetry, and so splits some lines. Their means are given.", "In our tests, two codes' Grüneisen parameters differed by up to 0.15 for lines above 170 cm⁻¹, and mostly by up to 0.4 for those from 90 to 150, and none under 90 was compared.", "The k-points can move a metal's low modes far: in our tests a denser mesh raised one by half in one metal, and made a large imaginary one real in another.", "The values leave out spin–orbit coupling.", "The remaining notes are on the crystal's structure and ground state.", "r²SCAN can give a metal moments that are too large, or that the real one lacks, and can choose the wrong order."], "caution": "Some of these results are doubtful; see the notes after them.", "values": {"highest_mode_slope_cm-1_per_GPa": 3.1, "highest_mode_gruneisen_parameter": 1.47, "least_gruneisen_parameter_of_modes_from_50_cm-1": 1.47, "modes": [{"frequency_cm-1": 187, "symmetry": "T2g", "allowed_in": "Raman", "gruneisen_parameter": 1.99, "slope_cm-1_per_GPa": 3.0, "kinetic_energy_and_motion": "Co 100%"}, {"frequency_cm-1": 193, "symmetry": "T1u", "allowed_in": "infrared", "gruneisen_parameter": 1.93, "slope_cm-1_per_GPa": 3.0, "kinetic_energy_and_motion": "Sn 56%, Co 40%"}, {"frequency_cm-1": 269, "symmetry": "T1u", "allowed_in": "infrared", "gruneisen_parameter": 1.47, "slope_cm-1_per_GPa": 3.1, "kinetic_energy_and_motion": "Sc 80%, Co 18%"}], "bulk_modulus_GPa": 126}, "structure": {"cell": {"a": 6.218}, "sites": [["Sc", "4a", 0, 0, 0], ["Co", "8c", 0.25, 0.25, 0.25], ["Sn", "4b", 0.5, 0.5, 0.5]], "relaxed_in": "r²SCAN", "starting_structure": "a measured one from the Crystallography Open Database"}, "ground_state": {"method": "r²SCAN", "program": "dft", "energy_above_hull_meV_per_atom": 0, "magnetic_order": "antiferromagnetic"}, "notes_on_the_results": {"notes": ["If it's really a metal, free electrons largely hide the infrared lines.", "A separate calculation of its harmonic spectrum, by frozen waves, found no imaginary mode at its own wavevectors.", "The remaining notes are on the crystal's structure and ground state.", "In its magnetic order, a distortion strains the crystal by up to 2.1%, which is averaged out in the structure that is given."]}, "run_times": {"this_property": ["r²SCAN relaxation in a fixed cell, 5 runs (8 atoms, 720 k-points, spin-polarised, 1 step): 13 to 17 s each on 16 vCPUs (AMD EPYC), summing to 75 s.", "r²SCAN finite-difference Γ-point phonons with their ground state, 3 runs (8 atoms, 720 k-points, spin-polarised): 5.9 to 6.2 min each on 16 vCPUs (AMD EPYC), summing to 18 min.", "Together these used 5.2 vCPU-hours."]}}